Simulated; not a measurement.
{"formula": "Bi2ZnSnO6", "space_group": "P2_1/c", "property": "band gap", "method": {"name": "HSE06, without phonons or spin–orbit coupling, but for the values that name the coupling", "program": "dft", "known_error": "In our tests on 56 compounds of Tl, Pb or Bi, HSE06 without spin–orbit coupling missed the measured gap by 0.5 eV on average, and was usually too wide."}, "notes": ["HSE06's band edges were sought on its k-mesh, at points where the ground state's bands lie at or near their edges, and where its own levels pointed to a narrower gap. So a place that symmetry doesn't fix is usually taken from those bands, and is only rough.", "The change that spin–orbit coupling makes to the gap is from HSE06 made self-consistent with it.", "In our tests on 16 gaps under 4 eV, HSE06 with the coupling was 0.2 eV narrower than measured on average, and it can be 1 eV narrower in an ionic crystal.", "Coordinates of k are in the reciprocal axes of the conventional cell."], "structure": {"cell": {"a": 5.516, "b": 5.886, "c": 9.616, "beta": 124.58}, "sites": [["Bi", "4e", 0.2416, 0.0473, 0.751], ["Zn", "2a", 0, 0, 0], ["Sn", "2d", 0.5, 0, 0.5], ["O", "4e", 0.1352, 0.183, 0.4501], ["O", "4e", 0.2743, 0.6958, 0.4482], ["O", "4e", 0.3656, 0.036, 0.2506]], "relaxed_in": "r²SCAN", "starting_structure": "a calculated one from the Alexandria database"}, "values": {"band_gap_eV": 4.03, "gap_type": "indirect", "valence_top_at": "near k = (0.17, 0.43, −0.21)", "conduction_bottom_at": "near k = (0.3, 0.03, 0.07)", "least_direct_gap_eV": 4.13, "least_direct_gap_at": "near k = (0.33, 0, 0)", "band_gap_with_spin_orbit_eV": 3.52, "least_direct_gap_with_spin_orbit_eV": 3.62}, "ground_state": {"method": "r²SCAN", "program": "dft", "energy_above_hull_meV_per_atom": 72, "band_gap_eV": 3.35, "band_gap_with_spin_orbit_eV": 2.87, "magnetic_order": "none"}, "run_times": {"this_property": ["HSE06 single point with band energies, 2 runs (20 atoms): 17 s (18 k-points, bands at 4 k-points) and 23 s (24 k-points, bands at 10 k-points) on 16 vCPUs (AMD EPYC).", "HSE06+SOC single point with band energies (20 atoms, 18 k-points, bands at 4 k-points): 73 s on 32 vCPUs (AMD EPYC).", "Together these used 50 vCPU-minutes."]}}